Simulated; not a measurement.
{"formula": "LiLa2Fe2Po2O12", "space_group": "P3", "property": "band gap", "method": {"name": "HSE06, without phonons or spin–orbit coupling, but for the values that name the coupling", "program": "dft", "known_error": "In our tests on 44 magnetic insulators of 3d metals, HSE06 missed the measured gap, mostly an edge of absorption, by 0.7 eV on average, and was usually too wide."}, "notes": ["The least direct gap is taken within one spin.", "HSE06's band edges were sought on its k-mesh, at points where the ground state's bands lie at or near their edges, and where its own levels pointed to a narrower gap. So a place that symmetry doesn't fix is usually taken from those bands, and is only rough.", "HSE06 can hold up moments and open a false gap in a compound that is really a metal, as many with one d electron or a mixed valence are.", "That is with the moments along c, and is only an estimate, since a magnet's band edges may be other states in the two methods.", "Coordinates of k are in the reciprocal axes of the conventional cell.", "The remaining notes are on the crystal's structure and ground state.", "Nearly all the compounds of Po from which the hull is built are copies of like elements' compounds, so a missing competing phase is likelier than usual.", "r²SCAN+U can choose the wrong magnetic order, or give one to a crystal that really has none."], "caution": "The crystal's structure or ground state is in some doubt; see the notes after the results.", "values": {"band_gap_eV": 1.0, "gap_type": "indirect", "valence_top_at": "near k = (0.38, −0.15, 0.43)", "conduction_bottom_at": "Γ", "least_direct_gap_eV": 1.11, "least_direct_gap_at": "A", "band_gap_with_spin_orbit_eV": 0.99, "sizes_of_the_largest_moments_within_atomic_spheres_μB": {"Fe": 4.08, "Po": 0.1, "O": 0.1}}, "structure": {"cell": {"a": 5.406, "c": 10.363}, "sites": [["Li", "1a", 0, 0, -0.0037], ["La", "1b", "1/3", "2/3", 0.0121], ["La", "1b", "1/3", "2/3", 0.5241], ["Fe", "1a", 0, 0, 0.7483], ["Fe", "1c", "2/3", "1/3", 0.2563], ["Po", "1a", 0, 0, 0.2725], ["Po", "1c", "2/3", "1/3", 0.7739], ["O", "3d", 0.3221, 0.0452, 0.1496], ["O", "3d", 0.3418, 0.3055, 0.3701], ["O", "3d", 0.3043, 0.2885, 0.8818], ["O", "3d", 0.3285, 0.0265, 0.6562]], "relaxed_in": "r²SCAN+U (U = 2.5 eV on Fe)", "starting_structure": "a guess, made by putting other elements into another crystal's structure, with its cell estimated from like compounds, by learned potentials and a fit to DFT's volumes"}, "ground_state": {"method": "r²SCAN+U", "program": "dft", "energy_above_hull_meV_per_atom": 78, "band_gap_eV": 0.39, "band_gap_with_spin_orbit_eV": 0.39, "magnetic_order": "ferromagnetic", "kind_of_order_is_decided_in_this_method": false}, "notes_on_the_results": {"notes": ["Both edges belong to the minority spin.", "The gap with spin–orbit coupling is HSE06's, less the 0.01 eV that the coupling takes from the gap in r²SCAN+U on this structure.", "The coupling changes the ground state's gap by at most a third, and on average narrows its direct gaps by under a third of the least one, so the bands are taken not to be inverted by it.", "The remaining notes are on the crystal's structure and ground state.", "The magnetic order is undecided, since the lowest states are too close to rank with confidence."]}, "run_times": {"this_property": ["HSE06 single point with band energies, 2 runs (19 atoms, 32 k-points, bands at 2 k-points, spin-polarised): 3.0 to 3.5 min each on 16 vCPUs (Intel Xeon).", "PBEsol+U single point, 2 runs (19 atoms, 12 k-points, spin-polarised): 11 to 13 s each on 4 vCPUs (Intel Xeon).", "PBEsol+U search for the lowest filling of the orbitals (19 atoms, 12 k-points, spin-polarised, light settings): 21 s on 4 vCPUs (Intel Xeon).", "Together these used 1.8 vCPU-hours."]}}